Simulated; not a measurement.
{"material": "amorphous Fe₆₄B₂₈W₈", "nominal_atomic_percent": {"B": 28.0, "Fe": 64.0, "W": 8.0}, "how_its_cells_were_made": "The learned potential PET-OMat-S 1.0 cooled 4 melts of about 100 atoms (starting temperature 3300 to 3600 K) at 92 to 99 K/ps, with its pressure corrected to DFT's, to 45% of their starting temperature, and then to 300 K in a few ps. VASP, in r²SCAN at one k-point, with collinear spin from a ferromagnetic start, then relaxed each glass's atoms and volume at 0 K. So fast a quench leaves more disorder than a real glass has, and the composition may really crystallise or unmix.", "cell": "Number 1 of 4. One cell's values scatter about the glass's.", "atoms_in_the_cell": {"B": 28, "Fe": 64, "W": 8}, "structure": {"method": "A learned potential's quench, relaxed in r²SCAN by VASP.", "cubic_cell_side_angstrom": 10.12, "positions_angstrom": {"B": [[7.99, 6.92, 0.02], [0.32, 8.28, 8.43], [4.84, 0.25, 7.26], [9.68, 4.53, 7.99], [2.89, 7.29, 1.92], [7.06, 2.49, 7.11], [6.87, 3.65, 8.34], [8.02, 7.83, 6.09], [7.56, 9.66, 2.08], [0.42, 5.94, 4.94], [3.5, 3.81, 3.14], [0.53, 0.84, 6.31], [4.31, 3.16, 0.42], [0.42, 4.4, 1.96], [1.22, 8.2, 6.91], [6.35, 5.49, 3.62], [5.75, 2.23, 1.0], [1.2, 5.08, 7.79], [6.15, 5.3, 5.51], [9.75, 1.04, 7.82], [2.25, 2.56, 3.43], [2.32, 0.77, 3.81], [8.67, 3.64, 4.69], [3.11, 5.51, 2.58], [3.27, 0.04, 0.96], [4.06, 5.46, 8.25], [5.51, 1.61, 4.11], [8.97, 9.22, 3.08]], "Fe": [[7.9, 5.33, 8.91], [4.07, 2.88, 4.9], [8.27, 5.75, 4.89], [10.02, 6.43, 9.32], [5.48, 4.57, 9.4], [1.49, 9.12, 0.23], [6.57, 3.44, 4.72], [1.81, 9.43, 5.3], [1.57, 1.11, 1.91], [6.91, 6.37, 7.06], [0.96, 2.71, 7.67], [7.24, 3.53, 0.42], [0.98, 8.76, 2.59], [6.42, 5.93, 1.07], [0.28, 4.22, 5.92], [6.02, 9.4, 8.82], [8.66, 2.64, 8.69], [9.36, 8.06, 1.1], [4.85, 6.92, 2.7], [9.26, 9.76, 9.33], [2.07, 6.98, 3.74], [10.08, 0.52, 4.19], [5.38, 0.18, 0.93], [7.57, 1.02, 0.21], [1.71, 2.11, 5.37], [0.73, 4.17, 9.8], [4.28, 5.3, 4.47], [8.9, 5.37, 1.03], [9.91, 6.01, 3.05], [5.24, 3.96, 6.93], [1.26, 6.27, 1.22], [3.69, 9.82, 9.02], [4.52, 6.43, 6.58], [6.16, 1.17, 5.89], [1.49, 10.07, 8.02], [3.49, 8.73, 6.97], [0.04, 2.82, 3.51], [0.45, 1.52, 9.8], [8.04, 7.97, 8.36], [7.92, 4.33, 2.84], [2.82, 4.3, 6.49], [9.34, 2.85, 1.26], [6.27, 7.23, 4.82], [3.3, 9.23, 2.78], [9.51, 9.33, 6.78], [6.01, 8.76, 6.48], [7.81, 9.67, 4.98], [2.8, 1.7, 9.92], [5.33, 4.08, 2.21], [8.04, 4.24, 6.67], [9.7, 6.57, 6.96], [3.1, 3.73, 8.81], [3.98, 7.97, 4.78], [8.84, 1.91, 5.87], [4.27, 8.2, 0.62], [5.43, 7.05, 8.86], [3.41, 1.79, 7.22], [2.29, 3.58, 1.44], [7.64, 0.48, 7.62], [9.48, 0.45, 1.66], [1.79, 4.56, 3.97], [6.74, 8.36, 0.67], [2.09, 6.52, 6.04], [3.99, 0.38, 5.17]], "W": [[2.29, 6.94, 8.59], [3.68, 5.66, 0.44], [7.69, 7.4, 2.87], [4.1, 1.69, 2.46], [9.86, 7.99, 4.7], [5.76, 9.52, 3.48], [5.55, 1.92, 8.79], [7.18, 1.76, 2.69]]}}, "density": {"method": "The volume that VASP's r²SCAN gave after the learned potential's quench.", "known_error": "Against 31 measured amorphous metals it was 3% high on average, and its root-mean-square error in a change was 9%.", "g_per_cm3": 8.57}}